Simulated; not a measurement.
{"formula": "C8H28AgBiBr8N4", "space_group": "P-1", "property": "Bader charges", "method": {"name": "r²SCAN+rVV10, with Bader's analysis of the density", "program": "our DFT code", "known_error": "In our tests on over 100 crystals, our DFT code's and VASP's mean charges of an element differed by 0.01 e in the median, and by about 0.3 e at most, in perchlorates, where our DFT code's match a calculation with all the electrons."}, "notes": ["Sites are numbered by element in the order of the structure's list, and are given only where an element's atoms differ by 0.05 e or more.", "A Bader charge is not an oxidation state: in a salt it's usually smaller, and in an alloy it also counts how the atoms share the space.", "Our own script averages the atoms' charges, and gives any maximum of the density on a bond between two like atoms of a non-metal or metalloid to those atoms.", "The values leave out spin–orbit coupling.", "The remaining notes are on the crystal's structure and ground state.", "r²SCAN+rVV10 puts Cu's and Ag's filled d levels too high, so such a compound's gap is typically 0.6 to 1.1 eV too narrow, and can close.", "With spin–orbit coupling a gap in r²SCAN+rVV10 is usually too narrow, so it needn't be nearer the real one than the gap without."], "values": {"mean_charges_e": {"Ag": 0.51, "Bi": 1.48, "C": 0.14, "N": -1.12, "H": 0.23, "Br": -0.63}, "charges_of_unlike_sites_e": {"C1": 0.27, "C2": 0.01, "C3": 0.27, "C4": 0.01, "H1": 0.48, "H2": 0.08, "H3": 0.47, "H4": 0.03, "H5": 0.47, "H6": 0.03, "H7": 0.07, "H8": 0.08, "H9": 0.03, "H10": 0.48, "H11": 0.02, "H12": 0.07, "H13": 0.46, "H14": 0.46}, "mean_basin_volumes_Å3": {"Ag": 20.4, "Bi": 21.7, "C": 8.4, "N": 13.2, "H": 5.0, "Br": 38.7}}, "structure": {"cell": {"a": 8.048, "b": 8.089, "c": 9.633, "alpha": 101.28, "beta": 92.05, "gamma": 90.79}, "sites": [["Ag", "1a", 0, 0, 0], ["Bi", "1e", 0.5, 0.5, 0], ["C", "2i", 0.0831, 0.3512, 0.6227], ["C", "2i", 0.0811, 0.4947, 0.5424], ["C", "2i", 0.4146, 0.8695, 0.6335], ["C", "2i", 0.4194, 0.999, 0.5394], ["N", "2i", 0.0233, 0.6172, 0.2508], ["N", "2i", 0.4669, 0.0863, 0.2411], ["H", "2i", 0.0303, 0.7246, 0.2087], ["H", "2i", 0.0388, 0.2328, 0.5561], ["H", "2i", 0.0276, 0.4795, 0.8253], ["H", "2i", 0.1073, 0.6145, 0.616], ["H", "2i", 0.1441, 0.5871, 0.2743], ["H", "2i", 0.1855, 0.4736, 0.4718], ["H", "2i", 0.2081, 0.3335, 0.6638], ["H", "2i", 0.2915, 0.8619, 0.6761], ["H", "2i", 0.3126, 0.9697, 0.4646], ["H", "2i", 0.3439, 0.0703, 0.2664], ["H", "2i", 0.3984, 0.1245, 0.6026], ["H", "2i", 0.4475, 0.7447, 0.5768], ["H", "2i", 0.4664, 0.1795, 0.1828], ["H", "2i", 0.4959, 0.0221, 0.8245], ["Br", "2i", 0.0618, 0.0457, 0.2758], ["Br", "2i", 0.2213, 0.7007, 0.9511], ["Br", "2i", 0.2902, 0.2057, 0.945], ["Br", "2i", 0.4345, 0.5395, 0.2949]], "relaxed_in": "r²SCAN+rVV10", "starting_structure": "a calculated one from the Open Quantum Materials Database"}, "ground_state": {"method": "r²SCAN+rVV10", "program": "our DFT code", "energy_above_hull_meV_per_atom": 43, "magnetic_order": "none"}, "run_times": {"this_property": ["Our DFT code, r²SCAN+rVV10 single point with Bader charges (50 atoms, 72 k-points): 27 s on 16 vCPUs (Intel Xeon)."]}}